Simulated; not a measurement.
{"material": "amorphous Zr₀.₈Ge₀.₂O₂ on 4H-SiC", "family": "amorphous insulators on GaN and silicon carbide", "design": {"channel": "4H-SiC", "host": "Zr", "guest": "Ge", "share": 0.2, "nitrogen": 0}, "what": "one periodic stack of amorphous Zr₀.₈Ge₀.₂O₂ and 4H-SiC(0001), with two interfaces", "formula": "Zr24C120Ge6H24O72Si120", "method": "Quenched from the melt with the learned potential PET-MAD, and partly relaxed in r²SCAN with the channel's inner planes held. The barriers use this stack's line-up, HSE06 edges for the channel, and dielectric-dependent PBE0 edges for the vibrating glass. The channel is two mirrored halves, whose backs are capped with hydrogen and face each other across a gap.", "check_against_measurements": {"summary": "Barriers for holes were compared with 18 photoemission values from three groups, mostly of simple oxides on GaN. A change of insulator within one group's values was 0.63 eV off, against 1.03 eV for predicting no change, but among the metal oxides alone it was hardly better than predicting no change. Barriers for electrons failed the same check (1.6 eV off, no better than no change), and oxynitrides, the interface's own dipole and the other properties are unchecked.", "properties": {"barrier for holes": {"bar": "missed, with an error in a change of 0.63 eV, where 0.5 was allowed and predicting no change gives 1.03", "least_change_taken_as_resolved": "0.65 eV"}}, "failed": {"barrier for electrons": "an error in a change of 1.63 eV, against a bar of 0.50 and 1.60 for predicting no change"}}, "known_limit": "Against 12 measured cases on GaN and SiC, ten of this method's conduction edges were within about 0.8 eV, as often high as low. MgO's was about 3 eV too low, and that of an oxide of Al and Ti 1.5 eV too high. So a change in the barrier for electrons between insulators was no better than predicting none.", "caveats": ["By our own rule, a cell is partly crystallised if its cations' strongest Bragg peak is over half a perfect crystal's. Glassy ones have 0.15 to 0.4 of it, and some lie between.", "The hybrid's gaps of these glasses can miss those of real films by about 2 eV either way. Silica's is 9.9 eV against a measured 8.9 (Afanas'ev and Stesmans, 2000), and MgO's barriers on GaN are 2.3 eV for holes and 0.1 for electrons, against a measured 1.2 and 2.8 (Supardan and colleagues, 2019)."], "quench_ps": 13.8, "partly_crystallised": false, "strongest_bragg_peak_of_the_cations": 0.278, "barriers_ev": {"electrons": 0.682, "holes": 2.026}, "r2scan_gap_at_one_k_point_ev": 2.826, "largest_force_left_ev_angstrom": 0.11, "structure_from_learned_potential": {"lattice_angstrom": [[9.228, 5.328, 0.0], [-9.228, 5.328, 0.0], [0.0, 0.0, 43.657]], "sites_fractional": [["Si", 0.002, 0.5044, 0.6288], ["Si", 0.1654, 0.8344, 0.6299], ["Si", 0.9979, 0.0016, 0.6275], ["Si", 0.1698, 0.3398, 0.6259], ["Si", 0.3388, 0.6695, 0.6277], ["Si", 0.3276, 0.1691, 0.6302], ["Si", 0.5009, 0.5015, 0.6273], ["Si", 0.6683, 0.8351, 0.6265], ["Si", 0.5033, 0.0062, 0.6296], ["Si", 0.6678, 0.3329, 0.6286], ["Si", 0.8328, 0.6674, 0.6275], ["Si", 0.8332, 0.1631, 0.628], ["C", 0.1695, 0.6695, 0.6143], ["C", 0.3331, 0.0026, 0.6159], ["C", 0.1649, 0.1691, 0.6132], ["C", 0.3361, 0.5035, 0.6122], ["C", 0.5016, 0.8385, 0.614], ["C", 0.4994, 0.3322, 0.6148], ["C", 0.6672, 0.6677, 0.6128], ["C", 0.8334, 0.9998, 0.6122], ["C", 0.6683, 0.168, 0.6136], ["C", 0.8337, 0.5001, 0.614], ["C", 0.0008, 0.8353, 0.6138], ["C", 0.9991, 0.3356, 0.6143], ["Si", 0.1671, 0.6673, 0.5706], ["Si", 0.3332, 0.0005, 0.5713], ["Si", 0.1665, 0.1669, 0.5701], ["Si", 0.3338, 0.5006, 0.5696], ["Si", 0.5, 0.8346, 0.5703], ["Si", 0.4996, 0.3326, 0.5708], ["Si", 0.6669, 0.6668, 0.5699], ["Si", 0.8334, 0.9999, 0.5696], ["Si", 0.6667, 0.1667, 0.5704], ["Si", 0.8333, 0.4997, 0.5704], ["Si", 0.0003, 0.8338, 0.5704], ["Si", 0.9994, 0.3338, 0.5704], ["C", 0.1667, 0.5, 0.5557], ["C", 0.3333, 0.8333, 0.5557], ["C", 0.1667, 1.0, 0.5557], ["C", 0.3333, 0.3333, 0.5557], ["C", 0.5, 0.6667, 0.5557], ["C", 0.5, 0.1667, 0.5557], ["C", 0.6667, 0.5, 0.5557], ["C", 0.8333, 0.8333, 0.5557], ["C", 0.6667, 1.0, 0.5557], ["C", 0.8333, 0.3333, 0.5557], ["C", 0.0, 0.6667, 0.5557], ["C", 0.0, 0.1667, 0.5557], ["Si", 0.1667, 0.5, 0.5124], ["Si", 0.3333, 0.8333, 0.5124], ["Si", 0.1667, 1.0, 0.5124], ["Si", 0.3333, 0.3333, 0.5124], ["Si", 0.5, 0.6667, 0.5124], ["Si", 0.5, 0.1667, 0.5124], ["Si", 0.6667, 0.5, 0.5124], ["Si", 0.8333, 0.8333, 0.5124], ["Si", 0.6667, 1.0, 0.5124], ["Si", 0.8333, 0.3333, 0.5124], ["Si", 0.0, 0.6667, 0.5124], ["Si", 0.0, 0.1667, 0.5124], ["C", 0.1667, 0.6667, 0.4979], ["C", 0.3333, 0.0, 0.4979], ["C", 0.1667, 0.1667, 0.4979], ["C", 0.3333, 0.5, 0.4979], ["C", 0.5, 0.8333, 0.4979], ["C", 0.5, 0.3333, 0.4979], ["C", 0.6667, 0.6667, 0.4979], ["C", 0.8333, 0.0, 0.4979], ["C", 0.6667, 0.1667, 0.4979], ["C", 0.8333, 0.5, 0.4979], ["C", 0.0, 0.8333, 0.4979], ["C", 0.0, 0.3333, 0.4979], ["Si", 0.1667, 0.6667, 0.4547], ["Si", 0.3333, 0.0, 0.4547], ["Si", 0.1667, 0.1667, 0.4547], ["Si", 0.3333, 0.5, 0.4547], ["Si", 0.5, 0.8333, 0.4547], ["Si", 0.5, 0.3333, 0.4547], ["Si", 0.6667, 0.6667, 0.4547], ["Si", 0.8333, 0.0, 0.4547], ["Si", 0.6667, 0.1667, 0.4547], ["Si", 0.8333, 0.5, 0.4547], ["Si", 0.0, 0.8333, 0.4547], ["Si", 0.0, 0.3333, 0.4547], ["C", 1.0, 0.5, 0.4404], ["C", 0.1667, 0.8333, 0.4404], ["C", 0.0, 0.0, 0.4404], ["C", 0.1667, 0.3333, 0.4404], ["C", 0.3333, 0.6667, 0.4404], ["C", 0.3333, 0.1667, 0.4404], ["C", 0.5, 0.5, 0.4404], ["C", 0.6667, 0.8333, 0.4404], ["C", 0.5, 1.0, 0.4404], ["C", 0.6667, 0.3333, 0.4404], ["C", 0.8333, 0.6667, 0.4404], ["C", 0.8333, 0.1667, 0.4404], ["Si", 1.0, 0.5, 0.397], ["Si", 0.1667, 0.8333, 0.397], ["Si", 0.0, 0.0, 0.397], ["Si", 0.1667, 0.3333, 0.397], ["Si", 0.3333, 0.6667, 0.397], ["Si", 0.3333, 0.1667, 0.397], ["Si", 0.5, 0.5, 0.397], ["Si", 0.6667, 0.8333, 0.397], ["Si", 0.5, 1.0, 0.397], ["Si", 0.6667, 0.3333, 0.397], ["Si", 0.8333, 0.6667, 0.397], ["Si", 0.8333, 0.1667, 0.397], ["C", 0.1667, 0.6667, 0.3826], ["C", 0.3333, 0.0, 0.3826], ["C", 0.1667, 0.1667, 0.3826], ["C", 0.3333, 0.5, 0.3826], ["C", 0.5, 0.8333, 0.3826], ["C", 0.5, 0.3333, 0.3826], ["C", 0.6667, 0.6667, 0.3826], ["C", 0.8333, 0.0, 0.3826], ["C", 0.6667, 0.1667, 0.3826], ["C", 0.8333, 0.5, 0.3826], ["C", 0.0, 0.8333, 0.3826], ["C", 0.0, 0.3333, 0.3826], ["H", 0.1667, 0.6667, 0.3581], ["H", 0.3333, 0.0, 0.3581], ["H", 0.1667, 0.1667, 0.3581], ["H", 0.3333, 0.5, 0.3581], ["H", 0.5, 0.8333, 0.3581], ["H", 0.5, 0.3333, 0.3581], ["H", 0.6667, 0.6667, 0.3581], ["H", 0.8333, 0.0, 0.3581], ["H", 0.6667, 0.1667, 0.3581], ["H", 0.8333, 0.5, 0.3581], ["H", 0.0, 0.8333, 0.3581], ["H", 0.0, 0.3333, 0.3581], ["Si", 0.0013, 0.501, 0.0002], ["Si", 0.1702, 0.8345, 0.9986], ["Si", 0.0002, 0.9997, 0.999], ["Si", 0.1676, 0.3365, 0.0003], ["Si", 0.3386, 0.6693, 0.0026], ["Si", 0.3321, 0.1671, 0.9993], ["Si", 0.4989, 0.5024, 0.0017], ["Si", 0.6685, 0.8382, 0.0003], ["Si", 0.4995, 0.001, 0.9989], ["Si", 0.665, 0.3354, 0.9989], ["Si", 0.8302, 0.6665, 0.9996], ["Si", 0.8318, 0.1655, 0.0001], ["C", 0.1688, 0.6685, 0.0141], ["C", 0.3337, 0.0011, 0.0138], ["C", 0.1655, 0.1674, 0.0135], ["C", 0.3333, 0.5005, 0.0157], ["C", 0.5028, 0.838, 0.0149], ["C", 0.4986, 0.3343, 0.014], ["C", 0.6662, 0.6691, 0.0146], ["C", 0.836, 0.0012, 0.0146], ["C", 0.6651, 0.1683, 0.0135], ["C", 0.8331, 0.5012, 0.0136], ["C", 0.0007, 0.8324, 0.0129], ["C", 0.9996, 0.3334, 0.014], ["Si", 0.1668, 0.6674, 0.0576], ["Si", 0.3335, 0.0001, 0.0572], ["Si", 0.1661, 0.1665, 0.0573], ["Si", 0.3332, 0.4997, 0.0585], ["Si", 0.5009, 0.8348, 0.058], ["Si", 0.4996, 0.3331, 0.0575], ["Si", 0.6668, 0.6673, 0.0579], ["Si", 0.8341, 0.0003, 0.0577], ["Si", 0.666, 0.1669, 0.0572], ["Si", 0.8331, 0.5001, 0.0573], ["Si", 0.0002, 0.8331, 0.057], ["Si", 0.9998, 0.3331, 0.0575], ["C", 0.1667, 0.5, 0.072], ["C", 0.3333, 0.8333, 0.072], ["C", 0.1667, 1.0, 0.072], ["C", 0.3333, 0.3333, 0.072], ["C", 0.5, 0.6667, 0.072], ["C", 0.5, 0.1667, 0.072], ["C", 0.6667, 0.5, 0.072], ["C", 0.8333, 0.8333, 0.072], ["C", 0.6667, 1.0, 0.072], ["C", 0.8333, 0.3333, 0.072], ["C", 0.0, 0.6667, 0.072], ["C", 0.0, 0.1667, 0.072], ["Si", 0.1667, 0.5, 0.1153], ["Si", 0.3333, 0.8333, 0.1153], ["Si", 0.1667, 1.0, 0.1153], ["Si", 0.3333, 0.3333, 0.1153], ["Si", 0.5, 0.6667, 0.1153], ["Si", 0.5, 0.1667, 0.1153], ["Si", 0.6667, 0.5, 0.1153], ["Si", 0.8333, 0.8333, 0.1153], ["Si", 0.6667, 1.0, 0.1153], ["Si", 0.8333, 0.3333, 0.1153], ["Si", 0.0, 0.6667, 0.1153], ["Si", 0.0, 0.1667, 0.1153], ["C", 0.1667, 0.6667, 0.1298], ["C", 0.3333, 0.0, 0.1298], ["C", 0.1667, 0.1667, 0.1298], ["C", 0.3333, 0.5, 0.1298], ["C", 0.5, 0.8333, 0.1298], ["C", 0.5, 0.3333, 0.1298], ["C", 0.6667, 0.6667, 0.1298], ["C", 0.8333, 0.0, 0.1298], ["C", 0.6667, 0.1667, 0.1298], ["C", 0.8333, 0.5, 0.1298], ["C", 0.0, 0.8333, 0.1298], ["C", 0.0, 0.3333, 0.1298], ["Si", 0.1667, 0.6667, 0.173], ["Si", 0.3333, 0.0, 0.173], ["Si", 0.1667, 0.1667, 0.173], ["Si", 0.3333, 0.5, 0.173], ["Si", 0.5, 0.8333, 0.173], ["Si", 0.5, 0.3333, 0.173], ["Si", 0.6667, 0.6667, 0.173], ["Si", 0.8333, 0.0, 0.173], ["Si", 0.6667, 0.1667, 0.173], ["Si", 0.8333, 0.5, 0.173], ["Si", 0.0, 0.8333, 0.173], ["Si", 0.0, 0.3333, 0.173], ["C", 1.0, 0.5, 0.1873], ["C", 0.1667, 0.8333, 0.1873], ["C", 0.0, 0.0, 0.1873], ["C", 0.1667, 0.3333, 0.1873], ["C", 0.3333, 0.6667, 0.1873], ["C", 0.3333, 0.1667, 0.1873], ["C", 0.5, 0.5, 0.1873], ["C", 0.6667, 0.8333, 0.1873], ["C", 0.5, 1.0, 0.1873], ["C", 0.6667, 0.3333, 0.1873], ["C", 0.8333, 0.6667, 0.1873], ["C", 0.8333, 0.1667, 0.1873], ["Si", 1.0, 0.5, 0.2307], ["Si", 0.1667, 0.8333, 0.2307], ["Si", 0.0, 0.0, 0.2307], ["Si", 0.1667, 0.3333, 0.2307], ["Si", 0.3333, 0.6667, 0.2307], ["Si", 0.3333, 0.1667, 0.2307], ["Si", 0.5, 0.5, 0.2307], ["Si", 0.6667, 0.8333, 0.2307], ["Si", 0.5, 1.0, 0.2307], ["Si", 0.6667, 0.3333, 0.2307], ["Si", 0.8333, 0.6667, 0.2307], ["Si", 0.8333, 0.1667, 0.2307], ["C", 0.1667, 0.6667, 0.2451], ["C", 0.3333, 0.0, 0.2451], ["C", 0.1667, 0.1667, 0.2451], ["C", 0.3333, 0.5, 0.2451], ["C", 0.5, 0.8333, 0.2451], ["C", 0.5, 0.3333, 0.2451], ["C", 0.6667, 0.6667, 0.2451], ["C", 0.8333, 0.0, 0.2451], ["C", 0.6667, 0.1667, 0.2451], ["C", 0.8333, 0.5, 0.2451], ["C", 0.0, 0.8333, 0.2451], ["C", 0.0, 0.3333, 0.2451], ["H", 0.1667, 0.6667, 0.2696], ["H", 0.3333, 0.0, 0.2696], ["H", 0.1667, 0.1667, 0.2696], ["H", 0.3333, 0.5, 0.2696], ["H", 0.5, 0.8333, 0.2696], ["H", 0.5, 0.3333, 0.2696], ["H", 0.6667, 0.6667, 0.2696], ["H", 0.8333, 0.0, 0.2696], ["H", 0.6667, 0.1667, 0.2696], ["H", 0.8333, 0.5, 0.2696], ["H", 0.0, 0.8333, 0.2696], ["H", 0.0, 0.3333, 0.2696], ["Zr", 0.7836, 0.9875, 0.6996], ["O", 0.7465, 0.1729, 0.717], ["Zr", 0.086, 0.0453, 0.7651], ["O", 0.1862, 0.8407, 0.9606], ["O", 0.3768, 0.4188, 0.9109], ["O", 0.2739, 0.3716, 0.8468], ["Zr", 0.5219, 0.0972, 0.7732], ["O", 0.0672, 0.3357, 0.8898], ["O", 0.6719, 0.3261, 0.6667], ["O", 0.0484, 0.3367, 0.714], ["Zr", 0.5393, 0.66, 0.6959], ["Zr", 0.8301, 0.5188, 0.8216], ["O", 0.4171, 0.8598, 0.8502], ["O", 0.8185, 0.152, 0.9632], ["Ge", 0.3331, 0.4989, 0.9427], ["Ge", 0.6195, 0.1773, 0.6911], ["O", 0.837, 0.6619, 0.6646], ["O", 0.6, 0.7199, 0.8384], ["O", 0.2616, 0.2129, 0.7307], ["Zr", 0.9839, 0.6812, 0.6948], ["O", 0.7503, 0.7665, 0.7137], ["Zr", 0.0118, 0.4597, 0.9197], ["O", 0.5057, 0.8504, 0.9106], ["Zr", 0.463, 0.77, 0.7594], ["O", 0.3572, 0.6684, 0.9651], ["O", 0.5162, 0.0228, 0.6678], ["Ge", 0.4519, 0.3079, 0.735], ["O", 0.7489, 0.0384, 0.8398], ["O", 0.9007, 0.995, 0.7832], ["O", 0.7845, 0.9925, 0.9023], ["Zr", 0.1833, 0.402, 0.8029], ["O", 0.5098, 0.1852, 0.7218], ["O", 0.3819, 0.2073, 0.8625], ["O", 0.5828, 0.8664, 0.7196], ["O", 0.8256, 0.2733, 0.9122], ["O", 0.9366, 0.682, 0.8509], ["O", 0.8146, 0.3612, 0.848], ["O", 0.6024, 0.701, 0.7709], ["O", 0.4974, 0.991, 0.9608], ["O", 0.68, 0.8516, 0.9629], ["Zr", 0.1847, 0.5242, 0.6957], ["O", 0.2011, 0.2147, 0.7945], ["O", 0.3519, 0.6626, 0.6653], ["O", 0.9913, 0.0116, 0.6653], ["O", 0.3003, 0.1728, 0.6672], ["O", 0.669, 0.8341, 0.6641], ["Zr", 0.4292, 0.0483, 0.8631], ["O", 0.1552, 0.144, 0.9005], ["O", 0.7463, 0.2515, 0.7761], ["O", 0.4585, 0.1119, 0.816], ["O", 0.3594, 0.8952, 0.7565], ["O", 0.1777, 0.3555, 0.6639], ["O", 0.0165, 0.5232, 0.667], ["Zr", 0.907, 0.3731, 0.7425], ["Zr", 0.3992, 0.2852, 0.8199], ["O", 0.1427, 0.9142, 0.7851], ["O", 0.4926, 0.5089, 0.9631], ["O", 0.3098, 0.9638, 0.9048], ["Ge", 0.9659, 0.6933, 0.8897], ["O", 0.6788, 0.6737, 0.9095], ["O", 0.0083, 0.5041, 0.9629], ["Zr", 0.6715, 0.0672, 0.9291], ["O", 0.1133, 0.673, 0.9007], ["Zr", 0.6631, 0.5053, 0.9325], ["Zr", 0.1845, 0.0245, 0.9301], ["O", 0.9759, 0.0555, 0.7228], ["O", 0.408, 0.4766, 0.7989], ["O", 0.1465, 0.821, 0.6674], ["O", 0.2595, 0.6272, 0.7834], ["O", 0.6164, 0.0995, 0.8824], ["Zr", 0.8323, 0.1248, 0.7967], ["O", 0.6566, 0.3504, 0.9615], ["O", 0.6084, 0.459, 0.8275], ["O", 0.9942, 0.2698, 0.8289], ["O", 0.1009, 0.6105, 0.7258], ["O", 0.806, 0.6632, 0.9616], ["O", 0.8187, 0.5006, 0.7264], ["O", 0.5528, 0.4905, 0.7258], ["Zr", 0.3126, 0.7884, 0.9284], ["O", 0.3196, 0.1583, 0.962], ["O", 0.5023, 0.5115, 0.6642], ["O", 0.9888, 0.8475, 0.9085], ["Ge", 0.5947, 0.6127, 0.8076], ["O", 0.4819, 0.2795, 0.7731], ["O", 0.6097, 0.97, 0.7826], ["Zr", 0.8579, 0.22, 0.8671], ["Zr", 0.5913, 0.8663, 0.8646], ["O", 0.1825, 0.3574, 0.9625], ["O", 0.363, 0.5989, 0.7238], ["Zr", 0.1405, 0.7392, 0.7675], ["O", 0.2465, 0.5679, 0.9182], ["O", 0.8404, 0.5287, 0.9085], ["O", 0.0011, 0.987, 0.9608], ["O", 0.8247, 0.1399, 0.6649], ["O", 0.0146, 0.3074, 0.7724], ["O", 0.9664, 0.5517, 0.7853], ["Ge", 0.2266, 0.3172, 0.8847], ["Zr", 0.762, 0.6445, 0.7464], ["O", 0.7751, 0.6463, 0.7931], ["Zr", 0.8147, 0.8565, 0.93], ["Zr", 0.1377, 0.1831, 0.6916], ["O", 0.9933, 0.7815, 0.7369]]}, "structure_after_r2scan": {"lattice_angstrom": [[9.228, 5.328, 0.0], [-9.228, 5.328, 0.0], [0.0, 0.0, 43.657]], "sites_fractional": [["Si", 0.0013, 0.5014, 0.6284], ["Si", 0.1644, 0.8318, 0.6296], ["Si", 0.9968, 0.9997, 0.627], ["Si", 0.1691, 0.3372, 0.6257], ["Si", 0.3374, 0.6669, 0.6275], ["Si", 0.3271, 0.1668, 0.6298], ["Si", 0.5003, 0.4991, 0.6268], ["Si", 0.6674, 0.8325, 0.6263], ["Si", 0.5021, 0.0034, 0.6292], ["Si", 0.6669, 0.3302, 0.6285], ["Si", 0.8322, 0.6649, 0.6272], ["Si", 0.8316, 0.1603, 0.6278], ["C", 0.1687, 0.6674, 0.6142], ["C", 0.3321, 0.0002, 0.6159], ["C", 0.1644, 0.1671, 0.613], ["C", 0.3352, 0.5011, 0.6121], ["C", 0.5008, 0.836, 0.614], ["C", 0.4989, 0.3303, 0.6146], ["C", 0.6668, 0.6656, 0.6127], ["C", 0.8322, 0.9975, 0.6121], ["C", 0.6674, 0.166, 0.6135], ["C", 0.833, 0.4978, 0.6139], ["C", 1.0, 0.8335, 0.6138], ["C", 0.9983, 0.3329, 0.6142], ["Si", 0.1671, 0.6669, 0.5706], ["Si", 0.3329, 0.9999, 0.5712], ["Si", 0.1663, 0.1665, 0.57], ["Si", 0.3337, 0.5002, 0.5696], ["Si", 0.4999, 0.8342, 0.5704], ["Si", 0.4995, 0.3322, 0.5707], ["Si", 0.6669, 0.6665, 0.5698], ["Si", 0.8331, 0.9994, 0.5696], ["Si", 0.6666, 0.1663, 0.5703], ["Si", 0.8332, 0.4991, 0.5704], ["Si", 0.0001, 0.8335, 0.5704], ["Si", 0.9991, 0.3332, 0.5704], ["C", 0.1667, 0.5, 0.5557], ["C", 0.3333, 0.8333, 0.5557], ["C", 0.1667, 1.0, 0.5557], ["C", 0.3333, 0.3333, 0.5557], ["C", 0.5, 0.6667, 0.5557], ["C", 0.5, 0.1667, 0.5557], ["C", 0.6667, 0.5, 0.5557], ["C", 0.8333, 0.8333, 0.5557], ["C", 0.6667, 1.0, 0.5557], ["C", 0.8333, 0.3333, 0.5557], ["C", 0.0, 0.6667, 0.5557], ["C", 0.0, 0.1667, 0.5557], ["Si", 0.1667, 0.5, 0.5124], ["Si", 0.3333, 0.8333, 0.5124], ["Si", 0.1667, 1.0, 0.5124], ["Si", 0.3333, 0.3333, 0.5124], ["Si", 0.5, 0.6667, 0.5124], ["Si", 0.5, 0.1667, 0.5124], ["Si", 0.6667, 0.5, 0.5124], ["Si", 0.8333, 0.8333, 0.5124], ["Si", 0.6667, 1.0, 0.5124], ["Si", 0.8333, 0.3333, 0.5124], ["Si", 0.0, 0.6667, 0.5124], ["Si", 0.0, 0.1667, 0.5124], ["C", 0.1667, 0.6667, 0.4979], ["C", 0.3333, 0.0, 0.4979], ["C", 0.1667, 0.1667, 0.4979], ["C", 0.3333, 0.5, 0.4979], ["C", 0.5, 0.8333, 0.4979], ["C", 0.5, 0.3333, 0.4979], ["C", 0.6667, 0.6667, 0.4979], ["C", 0.8333, 0.0, 0.4979], ["C", 0.6667, 0.1667, 0.4979], ["C", 0.8333, 0.5, 0.4979], ["C", 0.0, 0.8333, 0.4979], ["C", 0.0, 0.3333, 0.4979], ["Si", 0.1667, 0.6667, 0.4547], ["Si", 0.3333, 0.0, 0.4547], ["Si", 0.1667, 0.1667, 0.4547], ["Si", 0.3333, 0.5, 0.4547], ["Si", 0.5, 0.8333, 0.4547], ["Si", 0.5, 0.3333, 0.4547], ["Si", 0.6667, 0.6667, 0.4547], ["Si", 0.8333, 0.0, 0.4547], ["Si", 0.6667, 0.1667, 0.4547], ["Si", 0.8333, 0.5, 0.4547], ["Si", 0.0, 0.8333, 0.4547], ["Si", 0.0, 0.3333, 0.4547], ["C", 1.0, 0.5, 0.4404], ["C", 0.1667, 0.8333, 0.4404], ["C", 0.0, 0.0, 0.4404], ["C", 0.1667, 0.3333, 0.4404], ["C", 0.3333, 0.6667, 0.4404], ["C", 0.3333, 0.1667, 0.4404], ["C", 0.5, 0.5, 0.4404], ["C", 0.6667, 0.8333, 0.4404], ["C", 0.5, 1.0, 0.4404], ["C", 0.6667, 0.3333, 0.4404], ["C", 0.8333, 0.6667, 0.4404], ["C", 0.8333, 0.1667, 0.4404], ["Si", 1.0, 0.5, 0.397], ["Si", 0.1667, 0.8333, 0.397], ["Si", 0.0, 0.0, 0.397], ["Si", 0.1667, 0.3333, 0.397], ["Si", 0.3333, 0.6667, 0.397], ["Si", 0.3333, 0.1667, 0.397], ["Si", 0.5, 0.5, 0.397], ["Si", 0.6667, 0.8333, 0.397], ["Si", 0.5, 1.0, 0.397], ["Si", 0.6667, 0.3333, 0.397], ["Si", 0.8333, 0.6667, 0.397], ["Si", 0.8333, 0.1667, 0.397], ["C", 0.1667, 0.6667, 0.3826], ["C", 0.3333, 0.0, 0.3826], ["C", 0.1667, 0.1667, 0.3826], ["C", 0.3333, 0.5, 0.3826], ["C", 0.5, 0.8333, 0.3826], ["C", 0.5, 0.3333, 0.3826], ["C", 0.6667, 0.6667, 0.3826], ["C", 0.8333, 0.0, 0.3826], ["C", 0.6667, 0.1667, 0.3826], ["C", 0.8333, 0.5, 0.3826], ["C", 0.0, 0.8333, 0.3826], ["C", 0.0, 0.3333, 0.3826], ["H", 0.1667, 0.6667, 0.3581], ["H", 0.3333, 0.0, 0.3581], ["H", 0.1667, 0.1667, 0.3581], ["H", 0.3333, 0.5, 0.3581], ["H", 0.5, 0.8333, 0.3581], ["H", 0.5, 0.3333, 0.3581], ["H", 0.6667, 0.6667, 0.3581], ["H", 0.8333, 0.0, 0.3581], ["H", 0.6667, 0.1667, 0.3581], ["H", 0.8333, 0.5, 0.3581], ["H", 0.0, 0.8333, 0.3581], ["H", 0.0, 0.3333, 0.3581], ["Si", 0.0005, 0.4995, 1.0], ["Si", 0.1697, 0.8329, 0.9986], ["Si", 0.0001, 0.9984, 0.999], ["Si", 0.1669, 0.3349, 0.0004], ["Si", 0.3379, 0.6677, 0.0024], ["Si", 0.3319, 0.1658, 0.9993], ["Si", 0.4983, 0.5011, 0.0016], ["Si", 0.6681, 0.8372, 0.0003], ["Si", 0.4993, 0.9997, 0.9989], ["Si", 0.6648, 0.3344, 0.999], ["Si", 0.8296, 0.6653, 0.9995], ["Si", 0.8316, 0.1648, 1.0], ["C", 0.1683, 0.6669, 0.014], ["C", 0.3335, 0.0001, 0.0138], ["C", 0.1654, 0.1663, 0.0135], ["C", 0.333, 0.4993, 0.0157], ["C", 0.5022, 0.8365, 0.0149], ["C", 0.4983, 0.3333, 0.0139], ["C", 0.6657, 0.668, 0.0144], ["C", 0.8359, 0.0005, 0.0145], ["C", 0.6651, 0.1676, 0.0135], ["C", 0.833, 0.5005, 0.0136], ["C", 0.0004, 0.8312, 0.0129], ["C", 0.9991, 0.3324, 0.014], ["Si", 0.1668, 0.667, 0.0575], ["Si", 0.3335, 0.9999, 0.0572], ["Si", 0.1659, 0.1663, 0.0572], ["Si", 0.3332, 0.4995, 0.0584], ["Si", 0.5007, 0.8345, 0.0579], ["Si", 0.4995, 0.3329, 0.0574], ["Si", 0.6665, 0.667, 0.0577], ["Si", 0.8342, 0.0001, 0.0576], ["Si", 0.6659, 0.1667, 0.0571], ["Si", 0.8331, 0.5, 0.0572], ["Si", 0.0001, 0.8327, 0.057], ["Si", 0.9996, 0.3328, 0.0574], ["C", 0.1667, 0.5, 0.072], ["C", 0.3333, 0.8333, 0.072], ["C", 0.1667, 1.0, 0.072], ["C", 0.3333, 0.3333, 0.072], ["C", 0.5, 0.6667, 0.072], ["C", 0.5, 0.1667, 0.072], ["C", 0.6667, 0.5, 0.072], ["C", 0.8333, 0.8333, 0.072], ["C", 0.6667, 1.0, 0.072], ["C", 0.8333, 0.3333, 0.072], ["C", 0.0, 0.6667, 0.072], ["C", 0.0, 0.1667, 0.072], ["Si", 0.1667, 0.5, 0.1153], ["Si", 0.3333, 0.8333, 0.1153], ["Si", 0.1667, 1.0, 0.1153], ["Si", 0.3333, 0.3333, 0.1153], ["Si", 0.5, 0.6667, 0.1153], ["Si", 0.5, 0.1667, 0.1153], ["Si", 0.6667, 0.5, 0.1153], ["Si", 0.8333, 0.8333, 0.1153], ["Si", 0.6667, 1.0, 0.1153], ["Si", 0.8333, 0.3333, 0.1153], ["Si", 0.0, 0.6667, 0.1153], ["Si", 0.0, 0.1667, 0.1153], ["C", 0.1667, 0.6667, 0.1298], ["C", 0.3333, 0.0, 0.1298], ["C", 0.1667, 0.1667, 0.1298], ["C", 0.3333, 0.5, 0.1298], ["C", 0.5, 0.8333, 0.1298], ["C", 0.5, 0.3333, 0.1298], ["C", 0.6667, 0.6667, 0.1298], ["C", 0.8333, 0.0, 0.1298], ["C", 0.6667, 0.1667, 0.1298], ["C", 0.8333, 0.5, 0.1298], ["C", 0.0, 0.8333, 0.1298], ["C", 0.0, 0.3333, 0.1298], ["Si", 0.1667, 0.6667, 0.173], ["Si", 0.3333, 0.0, 0.173], ["Si", 0.1667, 0.1667, 0.173], ["Si", 0.3333, 0.5, 0.173], ["Si", 0.5, 0.8333, 0.173], ["Si", 0.5, 0.3333, 0.173], ["Si", 0.6667, 0.6667, 0.173], ["Si", 0.8333, 0.0, 0.173], ["Si", 0.6667, 0.1667, 0.173], ["Si", 0.8333, 0.5, 0.173], ["Si", 0.0, 0.8333, 0.173], ["Si", 0.0, 0.3333, 0.173], ["C", 1.0, 0.5, 0.1873], ["C", 0.1667, 0.8333, 0.1873], ["C", 0.0, 0.0, 0.1873], ["C", 0.1667, 0.3333, 0.1873], ["C", 0.3333, 0.6667, 0.1873], ["C", 0.3333, 0.1667, 0.1873], ["C", 0.5, 0.5, 0.1873], ["C", 0.6667, 0.8333, 0.1873], ["C", 0.5, 1.0, 0.1873], ["C", 0.6667, 0.3333, 0.1873], ["C", 0.8333, 0.6667, 0.1873], ["C", 0.8333, 0.1667, 0.1873], ["Si", 1.0, 0.5, 0.2307], ["Si", 0.1667, 0.8333, 0.2307], ["Si", 0.0, 0.0, 0.2307], ["Si", 0.1667, 0.3333, 0.2307], ["Si", 0.3333, 0.6667, 0.2307], ["Si", 0.3333, 0.1667, 0.2307], ["Si", 0.5, 0.5, 0.2307], ["Si", 0.6667, 0.8333, 0.2307], ["Si", 0.5, 1.0, 0.2307], ["Si", 0.6667, 0.3333, 0.2307], ["Si", 0.8333, 0.6667, 0.2307], ["Si", 0.8333, 0.1667, 0.2307], ["C", 0.1667, 0.6667, 0.2451], ["C", 0.3333, 0.0, 0.2451], ["C", 0.1667, 0.1667, 0.2451], ["C", 0.3333, 0.5, 0.2451], ["C", 0.5, 0.8333, 0.2451], ["C", 0.5, 0.3333, 0.2451], ["C", 0.6667, 0.6667, 0.2451], ["C", 0.8333, 0.0, 0.2451], ["C", 0.6667, 0.1667, 0.2451], ["C", 0.8333, 0.5, 0.2451], ["C", 0.0, 0.8333, 0.2451], ["C", 0.0, 0.3333, 0.2451], ["H", 0.1667, 0.6667, 0.2696], ["H", 0.3333, 0.0, 0.2696], ["H", 0.1667, 0.1667, 0.2696], ["H", 0.3333, 0.5, 0.2696], ["H", 0.5, 0.8333, 0.2696], ["H", 0.5, 0.3333, 0.2696], ["H", 0.6667, 0.6667, 0.2696], ["H", 0.8333, 0.0, 0.2696], ["H", 0.6667, 0.1667, 0.2696], ["H", 0.8333, 0.5, 0.2696], ["H", 0.0, 0.8333, 0.2696], ["H", 0.0, 0.3333, 0.2696], ["Zr", 0.7846, 0.982, 0.699], ["O", 0.7465, 0.1653, 0.7164], ["Zr", 0.0838, 0.0352, 0.7648], ["O", 0.1848, 0.837, 0.9607], ["O", 0.3729, 0.414, 0.9107], ["O", 0.2713, 0.3591, 0.8468], ["Zr", 0.5181, 0.0841, 0.7734], ["O", 0.0647, 0.327, 0.8901], ["O", 0.6715, 0.3214, 0.6665], ["O", 0.0477, 0.3276, 0.7134], ["Zr", 0.5409, 0.6534, 0.6954], ["Zr", 0.8283, 0.5081, 0.8219], ["O", 0.4163, 0.847, 0.8504], ["O", 0.8193, 0.1525, 0.9631], ["Ge", 0.3307, 0.4945, 0.9427], ["Ge", 0.6196, 0.1712, 0.6905], ["O", 0.8362, 0.6573, 0.6644], ["O", 0.6007, 0.7097, 0.8384], ["O", 0.2607, 0.2015, 0.7304], ["Zr", 0.9827, 0.6733, 0.6939], ["O", 0.7486, 0.7554, 0.7136], ["Zr", 0.0075, 0.4521, 0.9198], ["O", 0.5026, 0.8416, 0.9112], ["Zr", 0.4613, 0.7589, 0.759], ["O", 0.356, 0.6646, 0.965], ["O", 0.5141, 0.0178, 0.6674], ["Ge", 0.451, 0.2968, 0.7351], ["O", 0.7472, 0.0262, 0.8401], ["O", 0.8991, 0.9835, 0.7833], ["O", 0.7849, 0.9858, 0.9027], ["Zr", 0.18, 0.3894, 0.8026], ["O", 0.5087, 0.1751, 0.7213], ["O", 0.3793, 0.195, 0.8625], ["O", 0.5844, 0.8584, 0.7193], ["O", 0.8214, 0.2657, 0.9118], ["O", 0.9358, 0.6739, 0.8507], ["O", 0.8109, 0.3493, 0.8481], ["O", 0.6008, 0.6908, 0.7709], ["O", 0.4977, 0.9896, 0.961], ["O", 0.6799, 0.8518, 0.9628], ["Zr", 0.185, 0.518, 0.6953], ["O", 0.1991, 0.2042, 0.7943], ["O", 0.3488, 0.6586, 0.6651], ["O", 0.9893, 0.0107, 0.6649], ["O", 0.2992, 0.1689, 0.6668], ["O", 0.669, 0.8288, 0.664], ["Zr", 0.4271, 0.0368, 0.863], ["O", 0.1549, 0.1362, 0.9006], ["O", 0.7442, 0.2384, 0.7756], ["O", 0.4549, 0.0983, 0.8161], ["O", 0.3579, 0.8832, 0.7563], ["O", 0.1767, 0.3503, 0.6637], ["O", 0.0148, 0.5168, 0.6667], ["Zr", 0.9043, 0.3606, 0.7422], ["Zr", 0.398, 0.2748, 0.82], ["O", 0.1424, 0.9044, 0.784], ["O", 0.491, 0.5058, 0.9629], ["O", 0.3085, 0.9572, 0.9052], ["Ge", 0.9636, 0.6875, 0.8896], ["O", 0.6783, 0.6696, 0.9095], ["O", 0.0044, 0.5001, 0.9627], ["Zr", 0.6712, 0.0598, 0.9295], ["O", 0.1107, 0.6665, 0.9005], ["Zr", 0.6609, 0.5002, 0.9326], ["Zr", 0.1853, 0.0192, 0.9307], ["O", 0.9766, 0.0454, 0.7224], ["O", 0.4066, 0.4645, 0.7989], ["O", 0.1441, 0.8162, 0.6672], ["O", 0.2584, 0.6145, 0.7823], ["O", 0.6139, 0.0867, 0.8823], ["Zr", 0.8292, 0.1122, 0.7969], ["O", 0.6573, 0.3492, 0.9617], ["O", 0.6057, 0.448, 0.8282], ["O", 0.9911, 0.2585, 0.8288], ["O", 0.1003, 0.6021, 0.7254], ["O", 0.8048, 0.6614, 0.9616], ["O", 0.8167, 0.487, 0.7265], ["O", 0.5508, 0.4792, 0.7257], ["Zr", 0.3097, 0.7816, 0.9284], ["O", 0.3203, 0.1563, 0.9619], ["O", 0.5022, 0.5077, 0.6638], ["O", 0.9872, 0.8417, 0.9085], ["Ge", 0.5924, 0.6014, 0.8075], ["O", 0.4805, 0.2671, 0.7731], ["O", 0.6074, 0.9587, 0.7827], ["Zr", 0.8556, 0.2091, 0.8671], ["Zr", 0.5904, 0.8545, 0.8651], ["O", 0.1811, 0.3535, 0.9627], ["O", 0.3635, 0.5904, 0.723], ["Zr", 0.1376, 0.7265, 0.7671], ["O", 0.2414, 0.5616, 0.9185], ["O", 0.8372, 0.5231, 0.9083], ["O", 0.0011, 0.9847, 0.9609], ["O", 0.8207, 0.1344, 0.6646], ["O", 0.0118, 0.292, 0.7721], ["O", 0.9672, 0.5418, 0.7862], ["Ge", 0.2238, 0.3084, 0.8847], ["Zr", 0.7605, 0.6325, 0.7459], ["O", 0.7694, 0.6287, 0.7925], ["Zr", 0.8148, 0.8504, 0.9305], ["Zr", 0.1384, 0.1778, 0.6914], ["O", 0.9888, 0.7673, 0.7367]]}, "definitions": "The barrier for holes is the channel's valence edge less the insulator's, and that for electrons is the insulator's conduction edge less the channel's. By our own rule, the glass's valence edge passes over one filled level for every 20 anions, which in oxides usually puts it 0.2 to 0.7 eV under the highest, and with nitrogen can put it further. Its conduction edge passes over up to as many empty levels that are spread over fewer than ten atoms.", "run_times": ["r²SCAN and HSE06 on the channel's crystal (8 atoms): 8 s on 16 vCPUs (Intel Xeon).", "melt, quench and vibrations of the glass with PET-MAD, 6 runs (105 atoms): 1,757 to 3,074 s each on 4 vCPUs (AMD EPYC).", "r²SCAN relaxation of the glass in the DFT code, 6 runs (105 atoms): 167 to 438 s each on 16 vCPUs (AMD EPYC, Intel Xeon).", "levels of the glass in the DFT code, once with HSE06 and twice with dielectric-dependent PBE0, 6 runs (105 atoms): 314 to 462 s each on 16 vCPUs (AMD EPYC, Intel Xeon).", "melt and quench of the insulator on the channel with PET-MAD, 10 runs (270 atoms): 740 to 2,400 s each on 16 vCPUs (AMD EPYC, Intel Xeon).", "r²SCAN relaxation of the stack in the DFT code, 10 runs (366 atoms): 215 to 810 s each on 16 vCPUs (AMD EPYC, Intel Xeon)."]}